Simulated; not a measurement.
{"formula": "ZrNi5", "space_group": "F-43m", "property": "relaxed structure and ground state", "method": {"name": "PBEsol", "program": "dft", "in_general": "The crystal is relaxed with density functional theory in a plane-wave PAW code, using PBEsol, a GGA functional, with spin. DFT starts from a learned potential's guess (PET-MAD or PET-OMat) where that lies near the starting structure, and from the starting structure too where the guess goes far. A few collinear magnetic orders are tried wherever a moment survives, and the relaxation keeps the starting symmetry unless such an order lowers it. All this is at 0 K, for perfectly ordered crystals, without zero-point energy, spin–orbit coupling, a Hubbard U or long-range dispersion forces."}, "values": {"volume_Å3_per_atom": 12.02, "density_g_per_cm3": 8.86, "formation_energy_eV_per_atom": -0.339, "band_gap_eV": 0.0, "magnetic_order": "ferromagnetic", "net_spin_moment_μB_per_formula_unit": 0.36, "largest_atomic_spin_moment_μB": 0.18}, "structure": {"cell": {"a": 6.607}, "sites": [["Zr", "4a", 0, 0, 0], ["Ni", "4c", 0.25, 0.25, 0.25], ["Ni", "16e", 0.6239, 0.6239, 0.6239]], "relaxed_in": "PBEsol", "starting_structure": "a calculated one from the Materials Project", "before_relaxation": {"space_group": "F-43m", "cell": {"a": 6.648}, "sites": [["Zr", "4a", 0, 0, 0], ["Ni", "4c", 0.25, 0.25, 0.25], ["Ni", "16e", 0.6235, 0.6235, 0.6235]]}}, "notes_on_the_results": {"notes": ["Relaxed ZrNi₅: space group F-43m, 6 atoms in the primitive cell, 12.02 Å³ per atom, 8.86 g/cm³", "Neighbours: Zr has 16 Ni (12 at 2.74 and 4 at 2.86 Å). Ni1 has 12 Ni at 2.74 Å and 4 Zr at 2.86 Å. Ni2 has 9 Ni (3 at 2.32, 3 at 2.36 and 3 at 2.74 Å) and 3 Zr at 2.74 Å [icosahedron].", "Formation energy: −0.339 eV per atom, from hcp Zr (space group P6_3/mmc) and ferromagnetic fcc Ni (space group Fm-3m).", "Magnetism: undecided, since the lowest states are too close to rank with confidence. One has no moments, and the results here are for another, which is ferromagnetic, with a net moment of 0.36 μB per formula unit (μ₀M = 0.058 T). The moments within atomic spheres, whose radii are about 0.4 of each atom's shortest bond and so grow with it, are Ni1 0.18, Ni2 0.05 μB. DFT often gives a metal weak moments that the real one lacks, so these may not be real.", "This is the lowest state found from nine collinear starts. On the structure relaxed from parallel spins, rougher runs with fewer k-points give the states these energies in meV per magnetic atom: parallel (0.1 μB on Ni), 0; no moments, +1.2. With the full k-points, and relaxed only where that promised a gain, the best other state lies 1.9 meV per magnetic atom higher. The atoms that count as magnetic here are 1/5 of the Ni.", "Band gap (PBEsol): none, so it is a metal. The density of states at the Fermi level, averaged over about 0.1 eV, is 1.16 per eV per atom. Its spin polarisation is 19%, in favour of the minority spin."]}, "run_times": {"this_calculation": ["PBEsol single point, 13 runs: from 4 s (6 atoms, 5×5×5 k-mesh, spin-polarised) to 23 s (12 atoms, 256 k-points, spin-polarised, light settings) on 4 vCPUs, summing to 2.1 min.", "PBEsol relaxation, 2 runs (6 atoms, 8×8×8 k-mesh, spin-polarised): 13 s (5 steps) and 14 s (6 steps) on 4 vCPUs (Intel Xeon).", "PBEsol single point with band energies (6 atoms, 11×11×11 k-mesh, bands at 108 k-points, spin-polarised): 19 s on 4 vCPUs (Intel Xeon).", "Together these used 11 vCPU-minutes."]}}